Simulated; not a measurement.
{"formula": "CdZnTe2", "space_group": "I-42d", "property": "point defect", "of": {"defect": "Te vacancy"}, "method": {"name": "HSE06 supercell at one k-point, with the atoms held where r²SCAN+rVV10 left them after a search in PBEsol, and corrected for its size", "program": "VASP 6.6.1, with our DFT code for the band gap and the permittivities, and pydefect 0.10.1 for the correction", "known_error": "Seven anion vacancies' levels were 0.5 eV from measured ones on average."}, "notes": ["Charges from +2 to −4 were calculated, in a supercell of 48 atoms whose images lie 11.8 Å apart. There, at one mean-value k-point, away from Γ, VASP relaxed 20 defect structures with PBEsol, and then, with r²SCAN+rVV10, the best at each charge that the defect held. A relaxation stops, often at its first step in the second functional, once it is predicted to gain under 4 meV more in the first or 8 meV in the second, and that gain is counted. One that runs out of steps may have up to 50 meV left. The size correction (after Kumagai and Oba) uses a static permittivity of 10.4 to 10.6 by axis.", "Only the nearest neighbours are listed, so longer bonds may be left out.", "The remaining notes are on the crystal's structure and ground state.", "Only estimates put some other structures of this formula higher, so one may still be lower. They rest partly on a stored DFT result in VASP's r²SCAN+rVV10, shifted by a fit to the scale of our DFT code's r²SCAN+rVV10, and partly on a structure that a learned potential relaxed, and DFT didn't.", "The gap in r²SCAN+rVV10 is typically 20 to 30% too narrow, by our tests.", "With spin–orbit coupling a gap in r²SCAN+rVV10 is usually too narrow, so it needn't be nearer the real one than the gap without."], "caution": "Some of these results are doubtful; see the notes after them.", "values": {"host_band_gap_eV": 1.88, "stable_charges": [2, 0, -2], "transition_levels": [{"charges": "+2/0", "above_valence_band_eV": 0.86, "below_conduction_band_eV": 1.02}, {"charges": "0/-2", "above_valence_band_eV": 1.77, "below_conduction_band_eV": 0.11}]}, "structure": {"cell": {"a": 6.321, "c": 12.476}, "sites": [["Cd", "4a", 0, 0, 0], ["Zn", "4b", 0, 0, 0.5], ["Te", "8d", 0.2745, 0.25, 0.125]], "relaxed_in": "r²SCAN+rVV10", "starting_structure": "a calculated one from the Materials Project"}, "ground_state": {"method": "r²SCAN+rVV10", "program": "our DFT code", "energy_above_hull_meV_per_atom": 4, "magnetic_order": "none"}, "notes_on_the_results": {"notes": ["VASP then ran HSE06 on six of the defect's structures and on the perfect cell, with the atoms held. Those are the states that were stable in r²SCAN or might become so, and the hybrid hasn't tested any other charge. The valence-band top is the perfect cell's highest level, moved by r²SCAN's step from its k-point to the true top, and the gap of 1.9 eV is HSE06's by our DFT code. These values leave out spin–orbit coupling, which narrows the ground state's gap by 0.26 eV.", "As the Fermi level rises through the gap, the defect's charge goes from +2 to 0, then −2. (+2/0) lies 0.86 eV above the valence-band top and 1.02 eV below the conduction-band bottom. It takes more than one electron at once (negative U), and there the charge +1 lies 0.48 eV higher. (0/−2) lies 1.77 eV above the valence-band top and 0.11 eV below the conduction-band bottom. It takes more than one electron at once (negative U), and there the charge −1 lies 0.22 eV higher.", "Counting from the valence-band top, the study from r²SCAN+rVV10's energies, in the same gap, has (+2/0) at 0.67 eV; (0/−2) at 1.61 eV.", "At a charge of +2, its 2 nearest Zn (at first 2.64 Å away) move about 0.65 Å outwards, and its 2 nearest Cd (at first 2.82 Å away) move about 0.6 Å outwards. At a charge of 0, its 2 nearest Zn (at first 2.64 Å away) move about 0.55 Å outwards, and its 2 nearest Cd (at first 2.82 Å away) move about 0.85 Å inwards. At a charge of −2, one Zn atom nearby moves 1.5 Å, and then has 1 Zn at 2.43 Å and 2 Te at 2.80 Å.", "That near the conduction-band bottom, and at so high a charge, (0/−2) may not lie in the gap at all, given the error of the correction for the cell's size."]}, "run_times": {"this_property": ["Our DFT code, r²SCAN single point, 2 runs (8 atoms): 7 s (36 k-points) and 10 s (147 k-points) on 4 vCPUs (AMD EPYC).", "Our DFT code, r²SCAN single point with band energies, 3 runs (8 atoms): from 8 s (36 k-points, bands at 3 k-points) to 14 s (36 k-points, bands at 39 k-points) on 4 vCPUs, summing to 34 s.", "Our DFT code, HSE06 single point (8 atoms, 75 k-points): 38 s on 16 vCPUs (AMD EPYC).", "Our DFT code, r²SCAN DFPT Γ-point phonons, permittivity and Born charges with their ground state (8 atoms, 5×5×5 k-mesh, 7×7×7 k-mesh for the density and further k-points of its own for the field's response): 1.8 min on 16 vCPUs (AMD EPYC).", "pydefect, finite-size charge corrections, 31 runs: 2 to 3 s each on 4 vCPUs, summing to 75 s.", "Its runs, timed or not, include those on the perfect crystal, and the semilocal search for the defect's structures."]}}